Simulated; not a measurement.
{"formula": "CuZn(SeO3)2", "space_group": "P2_1/c", "property": "refractive index and optical absorption", "method": {"name": "r²SCAN by independent particles, moved to HSE06's gap, without excitons, local fields, phonons or spin–orbit coupling", "program": "dft", "known_error": "We have no test on magnets, and in our tests on 54 other crystals with direct gaps over 1.2 eV, it missed the refractive index measured below the gap by 3% on average."}, "notes": ["The onsets share the error of HSE06's gap. In our tests on nine magnetic oxides of copper, HSE06's gap was always wider than the measured one, by 1.4 eV on average.", "Coordinates of k are in the reciprocal axes of the conventional cell.", "The remaining notes are on the crystal's structure and ground state.", "r²SCAN binds monovalent Cu in oxides too weakly against divalent Cu and the metal, by about 0.1 eV for each Cu atom in our test against measurement. So it makes Cu₂O unstable against CuO and Cu, though the real one is stable.", "r²SCAN can choose the wrong magnetic order, or give one to a crystal that really has none."], "caution": "Some of these results are doubtful; see the notes after them.", "structure": {"cell": {"a": 5.241, "b": 5.951, "c": 8.993, "beta": 123.53}, "sites": [["Cu", "2a", 0, 0, 0], ["Zn", "2d", 0.5, 0, 0.5], ["Se", "4e", 0.2579, 0.039, 0.7549], ["O", "4e", 0.0652, 0.5732, 0.7394], ["O", "4e", 0.1827, 0.1982, 0.5752], ["O", "4e", 0.4683, 0.7031, 0.5742]], "relaxed_in": "r²SCAN", "starting_structure": "a calculated one from the Alexandria database"}, "values": {"refractive_index_at_long_wavelengths": 2.02, "electronic_permittivity": 4.07, "refractive_index_at_589_nm": 2.07, "refractive_index_at_589_nm_by_polarisation": {"at 18° from a": 2.03, "along b": 2.03, "at 16° from c": 2.16}, "birefringence_at_long_wavelengths": 0.126, "birefringence_at_589_nm": 0.131, "abbe_number": 25, "onset_of_direct_absorption_at_1_per_μm_eV": 3.48, "onset_above_band_gap_eV": 0.18, "onset_of_direct_absorption_at_10_per_μm_eV": 4.01, "direct_absorption_at_589_nm_per_μm": 0, "efficiency_of_an_ideal_solar_cell_0.5_μm_thick_by_direct_absorption_percent": 1.2}, "ground_state": {"method": "r²SCAN", "program": "dft", "energy_above_hull_meV_per_atom": 41, "magnetic_order": "ferromagnetic", "kind_of_order_is_decided_in_this_method": false}, "notes_on_the_results": {"notes": ["Every transition is moved up by 2.11 eV, which makes the least direct gap 3.43 eV, as in HSE06. The band gap in HSE06 is 3.30 eV, and without a phonon or the flip of a spin nothing is absorbed between the two.", "The transition across r²SCAN's least direct gap, at a point near k = (0.17, 0.03, 0.11), is forbidden or nearly so: its Kane energy 2|p|²/m is under 0.01 eV. No transition at that point up to 3.0 eV higher has a mean Kane energy of 1 eV.", "Some polarisation reaches 1 per μm at 3.46 eV, and at 3.56 eV all of them do, a spread of 0.10 eV. The first polarisation lies at 25° from a and the last at 61° from c, 87° apart.", "Up to 10 eV, the mean ε₂, smoothed by 0.1 eV, has 5 peaks, of which the lowest in energy and the most prominent are 2.5 at 4.2 eV, 1.1 at 5.2 eV, 5.0 at 8.5 eV and 4.9 at 9.3 eV.", "The shift exceeds the gap that it corrects, so the strength of the absorption near the edge is uncertain. Where that absorption is strong, the index is uncertain too, even at long wavelengths. In a magnet one shift for all transitions is crude, and those within an ion's own shell, which colour many such crystals, are missing. Local fields, which are strong in a molecule or a molecular ion, would lower the index most along its bonds, and can halve the birefringence.", "The remaining notes are on the crystal's structure and ground state.", "The magnetic order is undecided, since the lowest states are too close to rank with confidence.", "The gap depends on the order: in r²SCAN and on the same k-points, another state, with opposed spins and no net moment, has a gap that is 0.09 eV wider.", "Without a U, the gap in r²SCAN of a compound with moments on an open d shell can be several times too narrow."]}, "run_times": {"this_property": ["HSE06 single point with band energies (20 atoms, 36 k-points, bands at 9 k-points, spin-polarised): 64 s on 16 vCPUs (AMD EPYC).", "r²SCAN single point with independent-particle optics (20 atoms, 240 k-points, 154 bands, k·p interpolation between the k-points, spin-polarised): 78 s on 16 vCPUs (AMD EPYC).", "r²SCAN single point with independent-particle optics (20 atoms, 240 k-points, 1 k-point for the optics, 26 empty bands, spin-polarised): 58 s on 16 vCPUs (AMD EPYC).", "Together these used 53 vCPU-minutes."]}}